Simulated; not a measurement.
{"material": "HfGe on ZnTe(110)", "family": "metallic compounds on III–V and II–VI semiconductors", "design": {"semiconductor": "ZnTe", "face": "(110)", "contact": "HfGe"}, "name": "HfGe on ZnTe(110)", "semiconductor": "ZnTe", "semiconductor_face": "(110)", "contact": "HfGe", "contact_structure": "FeB type", "contact_space_group": "Pnma", "spin": "none, so any magnetic order is left out", "terminating_element": null, "segregated_element": null, "method": "Periodic cells of alternating semiconductor and contact, each with two interfaces and its own orientation of the contact, which takes the strain. The learned potential PET-MAD chose each cell's endings and arrangement. Our DFT code then relaxed all but the semiconductor's middle in r²SCAN (PAW, 480 eV). A barrier joins r²SCAN's Fermi level to the bulk's HSE06 band edges through the electrostatic potential in that middle, with spin–orbit coupling in the valence edge. It and the interface energy are means of the cell's two interfaces. The interface energy is against the bulk semiconductor and the strained contact, whose strain energy is the learned potential's, at the chemical potentials given, which are in the middle of any range that is left free, and against the pure element for any added atoms. That with no reservoir has each cell at the potentials that favour it least, of those that the two crystals allow. A relaxation has settled once its forces are under 0.12 eV/Å and the next step promises under 0.03 eV, or once they are under 0.35 eV/Å and two steps have gained under 0.03 eV.", "check_against_measurements": {"summary": "This method failed its comparison with measurements on such contacts. Against 47 published barriers of cleanly laid contacts on III–V crystals, nearly all pure metals and two on an antimony-covered face, it was 0.30 eV off (root mean square), and 0.19 eV too low on average. The difference between two contacts on one crystal was 0.22 eV off, which is worse than the 0.17 eV of predicting none, though the difference between two semiconductors under one metal did beat that. These compounds, the ordered alloys and interface energies are unchecked. So these values are this method's, and aren't known to be a real contact's.", "properties": {}}, "notes": ["with one cell, the barrier is that of the arrangement found, and another search could give a different one", "every interface is clean and at 0 K; the search lets the outer 3 to 4 Å of each crystal mix, which for a reactive metal can take up most or all of the contact, as that may be only 11 Å thick", "the search is short and can miss the lowest arrangement, and the barriers have no image lowering or band bending", "the k-mesh is shifted to leave out the zone's centre, so states at a band's very edge aren't sampled; a negative barrier means that the Fermi level lies in the band, and its size is rough", "VASP supplied the band edges' small steps from the k-mesh to the true extrema, and the spin–orbit shift", "the comparison with measurements above has no II–VI crystal; in a separate one, electron barriers on ZnS, ZnTe and CdTe were nearly 0.4 eV too low"], "electron_barrier_eV": 0.93, "hole_barrier_eV": 1.02, "hse06_band_gap_eV": 1.96, "interface_energy_J_per_m2": 1.09, "interface_energy_with_no_reservoir_J_per_m2": 1.75, "values_are": "means over the cells", "cells_without_a_result": 0, "barrier_standard_error_eV": 0.14, "barrier_standard_error_is": "from the 0.14 eV by which such a contact's cells usually scatter", "chemical_potentials_against_the_elements_eV": {"Zn": -0.57, "Te": -0.57, "Hf": -0.69, "Ge": -0.69}, "cells": [{"contact_face": "(100)", "contact_strains_percent": [-0.7, -4.2], "area_angstrom2": 79.3, "formula": "Ge24Hf31Te41Zn38", "electron_barrier_eV": 0.93, "hole_barrier_eV": 1.02, "interface_energy_J_per_m2": 1.09, "rough_electron_barriers_at_the_semiconductors_upper_and_lower_faces_from_the_field_in_its_middle_eV": [0.84, 1.03], "k_mesh": [4, 4, 1], "largest_force_eV_per_angstrom": 0.085, "relaxation_settled": true, "thickest_mixed_layer_angstrom": 0.0, "contact_atoms": 55, "contact_atoms_over_3.6_angstrom_from_the_semiconductors": 38, "structure_from_the_learned_potential": {"lattice_angstrom": [[4.324, 6.115, 0.0], [-8.647, 6.115, 0.0], [-2.002, 0.632, 41.444]], "species": ["Ge", "Ge", "Ge", "Ge", "Ge", "Ge", "Ge", "Ge", "Hf", "Hf", "Hf", "Hf", "Hf", "Hf", "Hf", "Hf", "Te", "Te", "Te", "Zn", "Zn", "Zn", "Te", "Te", "Zn", "Te", "Te", "Te", "Zn", "Zn", "Zn", "Te", "Te", "Zn", "Te", "Zn", "Zn", "Te", "Te", "Zn", "Te", "Zn", "Te", "Te", "Te", "Zn", "Zn", "Zn", "Te", "Te", "Te", "Zn", "Zn", "Zn", "Te", "Te", "Te", "Zn", "Zn", "Zn", "Te", "Te", "Te", "Zn", "Zn", "Zn", "Te", "Te", "Te", "Zn", "Zn", "Zn", "Te", "Te", "Te", "Zn", "Zn", "Zn", "Te", "Zn", "Te", "Te", "Zn", "Zn", "Zn", "Zn", "Te", "Zn", "Te", "Te", "Te", "Te", "Te", "Zn", "Zn", "Hf", "Hf", "Hf", "Hf", "Hf", "Hf", "Hf", "Ge", "Ge", "Ge", "Ge", "Ge", "Ge", "Ge", "Ge", "Hf", "Hf", "Hf", "Hf", "Hf", "Hf", "Hf", "Hf", "Ge", "Ge", "Ge", "Ge", "Ge", "Ge", "Ge", "Ge", "Hf", "Hf", "Hf", "Hf", "Hf", "Hf", "Hf", "Hf"], "cartesian_positions_angstrom": [[-1.18, 7.429, -19.224], [-7.682, 7.446, -19.224], [-5.505, 10.488, -19.217], [-3.383, 4.398, -19.177], [1.283, 8.055, -18.466], [-0.915, 4.965, -18.455], [-3.083, 11.054, -18.424], [-5.279, 7.97, -18.393], [1.122, 3.517, -17.671], [3.296, 6.57, -17.662], [-3.179, 6.598, -17.628], [-1.07, 9.558, -17.617], [0.056, 6.633, -16.588], [-2.118, 3.579, -16.52], [-4.302, 9.62, -16.513], [-6.521, 6.511, -16.468], [2.18, 5.057, -15.49], [-4.333, 5.034, -15.455], [0.025, 2.031, -15.436], [-2.163, 8.071, -15.345], [1.365, 7.989, -14.428], [-5.458, 8.25, -14.364], [-1.153, 5.517, -14.305], [-3.149, 10.779, -14.154], [-4.217, 12.138, -12.056], [2.151, 7.469, -11.943], [-6.443, 7.747, -11.912], [-2.152, 7.874, -11.859], [-0.158, 6.16, -11.777], [-4.242, 6.509, -11.338], [-2.157, 2.954, -9.772], [-4.312, 10.783, -9.761], [-0.042, 4.518, -9.751], [-6.446, 9.246, -9.705], [-4.288, 4.544, -9.686], [-2.196, 9.23, -9.646], [-0.018, 6.079, -7.578], [-6.468, 7.659, -7.587], [2.139, 7.619, -7.574], [-8.642, 6.139, -7.55], [-2.153, 7.646, -7.55], [-4.305, 6.123, -7.531], [-4.324, 4.586, -5.405], [-4.324, 10.701, -5.405], [0.0, 4.586, -5.405], [-2.162, 9.172, -5.405], [-6.486, 9.172, -5.405], [-2.162, 3.057, -5.405], [-2.162, 7.643, -3.243], [-6.486, 7.643, -3.243], [-2.162, 1.529, -3.243], [-4.324, 6.115, -3.243], [-8.647, 6.115, -3.243], [0.0, 6.115, -3.243], [-4.324, 4.586, -1.081], [-4.324, 10.701, -1.081], [0.0, 4.586, -1.081], [-2.162, 9.172, -1.081], [-6.486, 9.172, -1.081], [-2.162, 3.057, -1.081], [-2.162, 7.643, 1.081], [-6.486, 7.643, 1.081], [-2.162, 1.529, 1.081], [-4.324, 6.115, 1.081], [-8.647, 6.115, 1.081], [0.0, 6.115, 1.081], [-4.324, 4.586, 3.243], [-4.324, 10.701, 3.243], [0.0, 4.586, 3.243], [-2.162, 9.172, 3.243], [-6.486, 9.172, 3.243], [-2.162, 3.057, 3.243], [-2.162, 7.643, 5.405], [-6.486, 7.643, 5.405], [-2.162, 1.529, 5.405], [-4.324, 6.115, 5.405], [-8.647, 6.115, 5.405], [0.0, 6.115, 5.405], [-4.321, 10.617, 7.48], [2.11, 3.118, 7.491], [-4.289, 4.519, 7.518], [-0.03, 4.643, 7.598], [-2.117, 3.013, 7.618], [-2.154, 9.115, 7.631], [4.267, 6.134, 9.447], [-4.194, 6.192, 9.513], [-6.472, 7.544, 9.534], [-0.072, 6.342, 9.61], [-2.089, 1.543, 9.936], [-2.224, 7.851, 10.02], [-4.143, 4.278, 11.492], [-0.04, 5.009, 11.88], [-4.244, 10.943, 11.919], [-6.35, 8.098, 12.064], [-0.197, 2.422, 12.529], [-2.046, 9.394, 13.102], [2.237, 6.463, 13.186], [-4.165, 6.548, 13.216], [-3.193, 3.267, 14.056], [-7.439, 6.52, 14.085], [-0.874, 6.564, 14.173], [-5.245, 9.498, 14.24], [-1.034, 2.067, 15.023], [-5.447, 5.025, 15.001], [1.115, 4.955, 15.076], [-3.203, 8.094, 15.139], [-2.93, 5.514, 15.616], [3.53, 5.651, 15.737], [1.382, 2.506, 15.77], [-0.79, 8.697, 15.782], [-0.895, 4.17, 16.727], [-5.199, 7.165, 16.698], [1.268, 7.212, 16.689], [-3.083, 10.298, 16.695], [-1.982, 7.174, 17.679], [2.362, 4.14, 17.71], [-4.123, 4.18, 17.7], [0.184, 1.098, 17.735], [0.321, 5.607, 18.66], [-4.018, 8.647, 18.659], [-1.873, 2.545, 18.654], [-6.195, 5.595, 18.662], [-2.127, 5.043, 19.351], [-6.46, 8.083, 19.37], [0.011, 8.101, 19.333], [-4.313, 11.14, 19.374], [0.135, 3.426, 20.279], [-4.196, 6.466, 20.291], [2.295, 6.491, 20.285], [-2.026, 9.547, 20.293], [-0.931, 6.494, 21.316], [-5.281, 9.517, 21.342], [-3.104, 3.438, 21.302], [-7.437, 6.472, 21.337]]}, "structure_relaxed_in_r2scan": {"lattice_angstrom": [[4.324, 6.115, 0.0], [-8.647, 6.115, 0.0], [-2.024, 0.64, 41.462]], "species": ["Ge", "Ge", "Ge", "Ge", "Ge", "Ge", "Ge", "Ge", "Hf", "Hf", "Hf", "Hf", "Hf", "Hf", "Hf", "Hf", "Te", "Te", "Te", "Zn", "Zn", "Zn", "Te", "Te", "Zn", "Te", "Te", "Te", "Zn", "Zn", "Zn", "Te", "Te", "Zn", "Te", "Zn", "Zn", "Te", "Te", "Zn", "Te", "Zn", "Te", "Te", "Te", "Zn", "Zn", "Zn", "Te", "Te", "Te", "Zn", "Zn", "Zn", "Te", "Te", "Te", "Zn", "Zn", "Zn", "Te", "Te", "Te", "Zn", "Zn", "Zn", "Te", "Te", "Te", "Zn", "Zn", "Zn", "Te", "Te", "Te", "Zn", "Zn", "Zn", "Te", "Zn", "Te", "Te", "Zn", "Zn", "Zn", "Zn", "Te", "Zn", "Te", "Te", "Te", "Te", "Te", "Zn", "Zn", "Hf", "Hf", "Hf", "Hf", "Hf", "Hf", "Hf", "Ge", "Ge", "Ge", "Ge", "Ge", "Ge", "Ge", "Ge", "Hf", "Hf", "Hf", "Hf", "Hf", "Hf", "Hf", "Hf", "Ge", "Ge", "Ge", "Ge", "Ge", "Ge", "Ge", "Ge", "Hf", "Hf", "Hf", "Hf", "Hf", "Hf", "Hf", "Hf"], "cartesian_positions_angstrom": [[-1.148, 7.409, -19.247], [-7.653, 7.428, -19.253], [-5.48, 10.471, -19.248], [-3.342, 4.374, -19.199], [1.259, 8.022, -18.496], [-0.92, 4.934, -18.491], [-3.065, 11.074, -18.432], [-5.258, 7.995, -18.437], [1.125, 3.51, -17.674], [3.287, 6.56, -17.679], [-3.164, 6.603, -17.667], [-1.052, 9.547, -17.651], [0.009, 6.594, -16.622], [-2.156, 3.562, -16.557], [-4.285, 9.644, -16.54], [-6.495, 6.56, -16.504], [2.174, 5.062, -15.494], [-4.339, 5.036, -15.505], [0.003, 2.023, -15.461], [-2.2, 8.044, -15.329], [1.317, 7.989, -14.463], [-5.435, 8.272, -14.384], [-1.17, 5.578, -14.256], [-3.134, 10.749, -14.126], [-4.217, 12.124, -12.086], [2.16, 7.47, -11.953], [-6.449, 7.761, -11.917], [-2.155, 7.873, -11.785], [-0.149, 6.168, -11.785], [-4.261, 6.536, -11.286], [-2.158, 2.95, -9.801], [-4.316, 10.801, -9.742], [-0.042, 4.524, -9.744], [-6.444, 9.251, -9.72], [-4.297, 4.537, -9.667], [-2.218, 9.24, -9.612], [-0.017, 6.081, -7.592], [-6.468, 7.666, -7.581], [2.135, 7.631, -7.571], [-8.648, 6.153, -7.555], [-2.154, 7.644, -7.522], [-4.306, 6.123, -7.541], [-4.324, 4.586, -5.405], [-4.324, 10.701, -5.405], [0.0, 4.586, -5.405], [-2.162, 9.172, -5.405], [-6.486, 9.172, -5.405], [-2.162, 3.057, -5.405], [-2.162, 7.643, -3.243], [-6.486, 7.643, -3.243], [-2.162, 1.529, -3.243], [-4.324, 6.115, -3.243], [-8.647, 6.115, -3.243], [0.0, 6.115, -3.243], [-4.324, 4.586, -1.081], [-4.324, 10.701, -1.081], [0.0, 4.586, -1.081], [-2.162, 9.172, -1.081], [-6.486, 9.172, -1.081], [-2.162, 3.057, -1.081], [-2.162, 7.643, 1.081], [-6.486, 7.643, 1.081], [-2.162, 1.529, 1.081], [-4.324, 6.115, 1.081], [-8.647, 6.115, 1.081], [0.0, 6.115, 1.081], [-4.324, 4.586, 3.243], [-4.324, 10.701, 3.243], [0.0, 4.586, 3.243], [-2.162, 9.172, 3.243], [-6.486, 9.172, 3.243], [-2.162, 3.057, 3.243], [-2.162, 7.643, 5.405], [-6.486, 7.643, 5.405], [-2.162, 1.529, 5.405], [-4.324, 6.115, 5.405], [-8.647, 6.115, 5.405], [0.0, 6.115, 5.405], [-4.309, 10.618, 7.471], [2.125, 3.111, 7.516], [-4.278, 4.527, 7.514], [-0.018, 4.638, 7.59], [-2.109, 3.011, 7.632], [-2.14, 9.114, 7.652], [4.301, 6.12, 9.473], [-4.183, 6.18, 9.541], [-6.445, 7.549, 9.556], [-0.074, 6.341, 9.618], [-2.069, 1.524, 9.9], [-2.222, 7.855, 10.004], [-4.097, 4.26, 11.482], [-0.048, 5.012, 11.885], [-4.205, 10.967, 11.939], [-6.376, 8.034, 12.106], [-0.208, 2.429, 12.506], [-2.021, 9.366, 13.087], [2.202, 6.479, 13.146], [-4.177, 6.54, 13.204], [-3.218, 3.296, 14.069], [-7.466, 6.537, 14.122], [-0.929, 6.555, 14.181], [-5.26, 9.512, 14.214], [-1.046, 2.052, 14.984], [-5.444, 5.016, 14.991], [1.101, 4.946, 15.045], [-3.21, 8.098, 15.108], [-2.938, 5.533, 15.655], [3.5, 5.658, 15.745], [1.384, 2.533, 15.782], [-0.8, 8.676, 15.798], [-0.908, 4.157, 16.718], [-5.181, 7.174, 16.679], [1.273, 7.217, 16.668], [-3.1, 10.298, 16.679], [-2.005, 7.188, 17.704], [2.346, 4.142, 17.737], [-4.14, 4.169, 17.708], [0.171, 1.101, 17.751], [0.299, 5.621, 18.635], [-4.039, 8.661, 18.666], [-1.891, 2.548, 18.645], [-6.208, 5.606, 18.654], [-2.13, 5.025, 19.347], [-6.46, 8.076, 19.38], [-0.007, 8.094, 19.344], [-4.312, 11.145, 19.379], [0.14, 3.43, 20.242], [-4.188, 6.469, 20.285], [2.287, 6.484, 20.257], [-2.032, 9.556, 20.289], [-0.936, 6.465, 21.326], [-5.261, 9.519, 21.344], [-3.107, 3.415, 21.31], [-7.424, 6.458, 21.351]]}}], "notes_on_the_results": {"notes": ["the search could add or remove atoms at the chemical potentials given, as if from a reservoir, and the interface energy includes what that gained; had the two crystals been their only source, with pure elements left over, the same cells would give 1.75 J/m², or less if those elements reacted in turn", "the calculated gap is 0.2 to 0.4 eV narrower than the measured one"]}, "run_times": ["structure search with the learned potential PET-MAD, 2 runs (134 to 135 atoms): 791 to 811 s each on 16 vCPUs (AMD EPYC).", "r²SCAN relaxation in our DFT code (134 atoms): 204 s on 16 vCPUs (AMD EPYC).", "r²SCAN single point in our DFT code (134 atoms): 916 s on 60 vCPUs (Intel Xeon)."]}